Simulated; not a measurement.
{"formula": "Pd13Sb2", "space_group": "P-1", "property": "relaxed structure and formation energy", "method": {"name": "r²SCAN", "program": "dft", "known_error": "On alloys and other crystals with few anions or none in our tests, it missed measured formation enthalpies by 0.05 eV per atom and volumes by 1.5% on average. Its competing phases and elements may have used any of our builds. Put on one zero, their energies agreed within 0.13 meV per atom in nine of ten, but about one magnetic run in fifty ended in another state."}, "notes": ["A learned potential took the relaxation's first steps, and DFT finished it. No distortion of lower symmetry was looked for, except any that an order of spins or orbitals brings, so the crystal may be unstable against one.", "The values with spin–orbit coupling rest on a further run, with no atom moved. All the others leave it out.", "The hull is built from a list of measured and predicted phases of these elements, in the same method. Most of those were relaxed by a learned potential and then loosely by DFT, which in a few left the potential's cell as it was.", "In our tests the cohesive energies of 22 transition metals missed by 0.4 eV per atom on average, and a compound carries its elements' errors in proportion.", "The states at the Fermi level are averaged over about 0.1 eV.", "A label such as Pd1 counts that element's sites, in the structure's order.", "The formation energy is relative to fcc Pd (ferromagnetic in r²SCAN, unlike the real metal; the moments lower that metal by about 10 meV per Pd atom) and rhombohedral Sb."], "structure": {"cell": {"a": 6.129, "b": 6.343, "c": 6.914, "alpha": 67.47, "beta": 70.71, "gamma": 83.98}, "sites": [["Pd", "1a", 0, 0, 0], ["Pd", "2i", 0.0669, 0.7393, 0.3985], ["Pd", "2i", 0.1921, 0.2146, 0.1855], ["Pd", "2i", 0.2668, 0.9367, 0.5939], ["Pd", "2i", 0.3251, 0.6674, 0.9974], ["Pd", "2i", 0.4013, 0.3974, 0.3901], ["Pd", "2i", 0.47, 0.1283, 0.7992], ["Sb", "2i", 0.1556, 0.4617, 0.7688]], "relaxed_in": "r²SCAN", "before_relaxation": {"source": "a calculated one from the Alexandria database", "space_group": "P-1", "cell": {"a": 6.196, "b": 6.404, "c": 6.977, "alpha": 67.5, "beta": 70.53, "gamma": 83.92}, "sites": [["Pd", "1a", 0, 0, 0], ["Pd", "2i", 0.0671, 0.7393, 0.3986], ["Pd", "2i", 0.1921, 0.2144, 0.186], ["Pd", "2i", 0.2668, 0.9367, 0.5948], ["Pd", "2i", 0.326, 0.6676, 0.9981], ["Pd", "2i", 0.4014, 0.3977, 0.3902], ["Pd", "2i", 0.4699, 0.1286, 0.7991], ["Sb", "2i", 0.1548, 0.4619, 0.7694]]}}, "values": {"formation_energy_eV_per_atom": -0.236, "energy_above_hull_meV_per_atom": 20, "cohesive_energy_eV_per_atom": 4.13, "band_gap_eV": 0.0, "states_at_fermi_level_per_eV_per_atom": 0.59, "unenhanced_sommerfeld_coefficient_mJ_per_K2_per_mol_of_atoms": 1.39, "density_g_per_cm3": 11.53, "volume_Å3_per_atom": 15.62, "magnetic_order": "none", "formation_energy_with_spin_orbit_eV_per_atom": -0.232, "band_gap_with_spin_orbit_eV": 0.0, "states_at_fermi_level_with_spin_orbit_per_eV_per_atom": 0.59, "dimensions_of_bonding": 3, "is_polar": false, "nearest_neighbours_Å": {"Pd–Sb": 2.68, "Pd–Pd": 2.75}, "neighbours": {"Pd1 and Pd5": "10 Pd at 2.75 to 2.90 Å and 2 Sb at 2.83 to 2.88 Å [cuboctahedron]", "Pd2 and Pd6": "2 Sb at 2.68 to 2.72 Å and 10 Pd at 2.75 to 2.92 Å [cuboctahedron]", "Pd3": "10 Pd at 2.75 to 2.90 Å and 2 Sb at 2.78 and 2.83 Å [cuboctahedron]", "Pd4 and Pd7": "11 Pd at 2.75 to 2.90 Å and 1 Sb at 2.70 to 2.85 Å [cuboctahedron]", "Sb": "11 Pd at 2.68 to 2.88 Å"}, "shortest_distances_of_other_pairs_Å": {"Sb–Sb": 3.33}, "lowest_mixture_of_other_formulas": [{"formula": "Pd8Sb", "space_group": "I4/mmm", "share_of_atoms": 0.6, "formation_energy_eV_per_atom": -0.212, "structure_is_from": "Alexandria"}, {"formula": "Pd5Sb", "space_group": "C2/m", "share_of_atoms": 0.4, "formation_energy_eV_per_atom": -0.315, "structure_is_by_analogy": true}], "energy_above_that_mixture_meV_per_atom": 17}, "notes_on_the_results": {"notes": ["The crystal lies 20 meV per atom above another structure of this formula, one built by analogy with a form of Pd₁₃Sn₂, in space group P-1 too but with its atoms arranged differently. That structure has a formation energy of −0.256 eV per atom and 15.5 Å³ per atom, and is listed with 15 atoms in its primitive cell. On its own mesh of k-points, that structure's gap is zero in r²SCAN.", "The relaxed crystal is itself among the listed phases, one from Alexandria.", "No lower state came from starting with parallel spins."]}, "run_times": {"relaxation_and_ground_state": ["The learned potential PET-MAD, first guess at the structure, which DFT may not use (15 atoms): 10 s on 4 vCPUs (AMD EPYC).", "r²SCAN single point, 5 runs (15 atoms): from 15 s (45 k-points, spin-polarised) to 45 s (384 k-points) on 16 vCPUs (Intel Xeon), summing to 2.4 min.", "r²SCAN relaxation (15 atoms, 180 k-points, 5 steps): 50 s on 16 vCPUs (Intel Xeon).", "r²SCAN single point with band energies (15 atoms, 210 k-points, bands at 533 k-points): 38 s on 16 vCPUs (Intel Xeon).", "r²SCAN single point with density of states (15 atoms, 100 k-points, 800-point k-mesh for the density of states): 20 s on 16 vCPUs (Intel Xeon).", "r²SCAN+SOC single point with density of states (15 atoms, 100 k-points, 800-point k-mesh for the density of states): 5.2 min on 16 vCPUs (Intel Xeon).", "Together these used 2.5 vCPU-hours."]}}